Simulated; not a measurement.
{"formula": "KBaB5O9", "space_group": "P2_1/c", "property": "the gap and the moments in a hybrid functional", "method": {"name": "a hybrid functional, starting from the crystal as relaxed in r²SCAN", "program": "dft", "settings": {"hybrid": "B3LYP"}, "run_in": "B3LYP", "as_run": ["The DFT code calculated the crystal as relaxed in r²SCAN, with no atom moved, in B3LYP, which has 20% exact exchange at every range, with parameters fitted to molecules."], "in_general": "Bands and any moments are made self-consistent in the hybrid from the ground state's magnetic order, with atoms held and without spin–orbit coupling. The less a crystal screens, the more exact exchange it needs. In our tests against 125 nonmagnetic solids' measured gaps, HSE06 was mostly nearer where PBE0 gave under 5 eV, which averaged 0.5 too wide. PBE0 was nearer above. Beyond 6.5 eV both fell short. The DFT code gives the levels and the moments, and our own scripts find the band edges among them."}, "notes": ["The DFT code calculated the crystal as relaxed in r²SCAN, with no atom moved, in B3LYP, which has 20% exact exchange at every range, with parameters fitted to molecules."], "values": {"band_gap_by_B3LYP_in_eV": 7.06}, "structure": {"cell": {"a": 6.69, "b": 14.509, "c": 8.482, "beta": 104.49}, "sites": [["K", "4e", 0.0335, 0.0856, 0.3411], ["Ba", "4e", 0.4079, 0.7273, 0.4442], ["B", "4e", 0.0457, 0.1537, 0.8599], ["B", "4e", 0.0847, 0.2443, 0.6185], ["B", "4e", 0.2968, 0.5617, 0.729], ["B", "4e", 0.3313, 0.1155, 0.7288], ["B", "4e", 0.42, 0.548, 0.1739], ["O", "4e", 0.0078, 0.1848, 0.0156], ["O", "4e", 0.0147, 0.7305, 0.7604], ["O", "4e", 0.0912, 0.5744, 0.6964], ["O", "4e", 0.2456, 0.1891, 0.6038], ["O", "4e", 0.2595, 0.1299, 0.8733], ["O", "4e", 0.2828, 0.0256, 0.6529], ["O", "4e", 0.361, 0.6356, 0.1486], ["O", "4e", 0.3691, 0.0264, 0.2698], ["O", "4e", 0.4372, 0.6313, 0.7273]], "relaxed_in": "r²SCAN", "starting_structure": "a measured one from the Crystallography Open Database"}, "notes_on_the_results": {"notes": ["Band gap (B3LYP): 7.06 eV, indirect, from a point near k = (0.26, 0, 0.13) to Γ. At their nearest, the two edges' k-points lie 0.30 Å⁻¹ apart. The least direct gap is 7.08 eV, at Γ. r²SCAN's own gap is 5.62 eV, and its least direct gap is 5.64 eV. Here k is in the reciprocal axes of the conventional cell."]}, "run_times": {"this_calculation": ["B3LYP single point with band energies (64 atoms, 8 k-points, bands at 5 k-points): 2.8 min on 32 vCPUs (AMD EPYC)."]}}